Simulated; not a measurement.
{"formula": "Gd3InS6", "space_group": "Pnnm", "property": "Bader charges", "method": {"name": "r²SCAN, with Bader's analysis of the density", "program": "our DFT code", "known_error": "In our tests on over 100 crystals, our DFT code's and VASP's mean charges of an element differed by 0.01 e in the median, and by about 0.3 e at most, in perchlorates, where our DFT code's match a calculation with all the electrons."}, "notes": ["Sites are numbered by element in the order of the structure's list, and are given only where an element's atoms differ by 0.05 e or more.", "A Bader charge is not an oxidation state: in a salt it's usually smaller, and in an alloy it also counts how the atoms share the space.", "Our own script averages the atoms' charges, and gives any maximum of the density on a bond between two like atoms of a non-metal or metalloid to those atoms.", "The remaining notes are on the crystal's structure and ground state.", "The gap in r²SCAN is typically 20 to 30% too narrow, by our tests.", "r²SCAN can choose the wrong magnetic order, or give one to a crystal that really has none."], "structure": {"cell": {"a": 13.612, "b": 16.55, "c": 3.884}, "sites": [["Gd", "4g", 0.2481, 0.1068, 0], ["Gd", "4g", 0.311, 0.8541, 0], ["Gd", "4g", 0.4602, 0.2764, 0], ["In", "2a", 0, 0, 0], ["In", "2c", 0, 0.5, 0], ["S", "4g", 0.1116, 0.2535, 0], ["S", "4g", 0.1122, 0.8837, 0], ["S", "4g", 0.1823, 0.713, 0], ["S", "4g", 0.1908, 0.4798, 0], ["S", "4g", 0.4048, 0.585, 0], ["S", "4g", 0.4799, 0.1042, 0]], "relaxed_in": "r²SCAN", "starting_structure": "a calculated one from the Materials Project"}, "values": {"mean_charges_e": {"Gd": 1.94, "In": 1.44, "S": -1.21}, "charges_of_unlike_sites_e": {"S1": -1.28, "S2": -1.13, "S3": -1.26, "S4": -1.25, "S5": -1.19, "S6": -1.15}, "mean_basin_volumes_Å3": {"Gd": 16.5, "In": 14.8, "S": 25.7}}, "ground_state": {"method": "r²SCAN", "program": "our DFT code", "energy_above_hull_meV_per_atom": 0, "magnetic_order": "antiferromagnetic"}, "run_times": {"this_property": ["Our DFT code, r²SCAN single point with Bader charges (40 atoms, 60 k-points, spin-polarised): 5.3 min on 16 vCPUs (AMD EPYC)."]}}